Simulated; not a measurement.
{"formula": "K2Ag2ZrS4", "space_group": "C222", "property": "spin–orbit splittings at the band edges", "method": {"name": "r²SCAN with spin–orbit coupling", "program": "dft", "known_error": "In our tests on 11 semiconductors with no atom heavier than tellurium, r²SCAN's split-off energies were typically 5% under the measured ones (in Carrier and Wei, arXiv:cond-mat/0403409), while its gaps are usually too narrow, and its spin splittings have had only one test against measurement (Sakano et al., arXiv:1205.3005)."}, "notes": ["The bands, and so the gap, were made self-consistent with spin–orbit coupling, with no atom moved.", "Coordinates of k are in the reciprocal axes of the conventional cell.", "The remaining notes are on the crystal's structure and ground state.", "r²SCAN+rVV10 puts Cu's and Ag's filled d levels too high, so such a compound's gap is typically 0.6 to 1.1 eV too narrow, and can close."], "structure": {"cell": {"a": 5.973, "b": 13.076, "c": 5.954}, "sites": [["K", "4k", 0.25, 0.25, 0.2646], ["Ag", "2a", 0, 0, 0], ["Ag", "2c", 0.5, 0, 0.5], ["Zr", "2b", 0, 0.5, 0], ["S", "8l", 0.2302, 0.3887, 0.7697]], "relaxed_in": "r²SCAN+rVV10", "starting_structure": "a calculated one, made by putting other elements into a structure from the Materials Project or the Crystallography Open Database and relaxing it with the learned potential PET-OMat"}, "values": {"r²SCAN_gap_without_the_coupling_eV": 2.32, "r²SCAN_gap_with_the_coupling_eV": 2.31, "valence_top_at": "near k = (0.49, 0.04, 0.49)", "conduction_bottom_at": "Γ", "valence_spin_splitting_meV": 11, "conduction_spin_splitting_meV": 0, "conduction_spin_splitting_coefficient_α_eV_Å": "under 0.05"}, "ground_state": {"method": "r²SCAN+rVV10", "program": "dft", "energy_above_hull_meV_per_atom": 49, "magnetic_order": "none"}, "notes_on_the_results": {"notes": ["Without the coupling, neither edge is a threefold level that lies clear of the other bands, so no split-off energy is given.", "Spins at the valence edge: the band's two branches lie 11 meV apart. The edge is a valley away from the k-points at which time reversal makes them meet, so it has no linear coefficient. Of such points the band comes nearest to the edge at the zone-boundary point k = (0.5, 0.5, 0.5), 4.4 meV lower, near which its branches part by 2αk, with α of 0.08 eV Å roughly across [2 −3 0] and next to nothing along it.", "Spins at the conduction edge: the band's two branches lie within 1 meV of each other. Near Γ they have no splitting that is linear in k, or one with a coefficient under 0.05 eV Å."]}, "run_times": {"this_property": ["r²SCAN single point, 2 runs (9 atoms): 12 s (36 k-points) and 22 s (200 k-points) on 4 vCPUs (Intel Xeon).", "r²SCAN single point with band energies, 2 runs (9 atoms, 36 k-points): 18 s (bands at 16 k-points) and 31 s (bands at 59 k-points) on 4 vCPUs (Intel Xeon).", "r²SCAN+SOC single point with band energies (9 atoms, 36 k-points, with a search for the band edges over many further k-points): 34 s on 16 vCPUs (Intel Xeon).", "Together these used 15 vCPU-minutes."]}}